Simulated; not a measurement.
{"formula": "MoSe2", "space_group": "P6_3/mmc", "property": "barrier to an ion's migration", "of": {"ion": "Se", "charge": -2, "mechanism": "vacancy", "path": "the easiest"}, "method": {"name": "a search for hops in the learned potential PET-MAD, which gave no path to be calculated in r²SCAN+rVV10", "program": "UPET 0.3.1 and ASE 3.30", "known_error": "For doubly charged ions in crystals without moments we have compared only four barriers with measurements, which plain r²SCAN missed by 0.1 to 0.3 eV, three of them too low."}, "notes": ["Within one search, any second potential only recalculates the energies, with no atom moved, and its figures aren't given here."], "caution": "The crystal's structure or ground state is in some doubt; see the notes after the results.", "values": {"barrier_eV": null}, "structure": {"cell": {"a": 3.305, "c": 13.092}, "sites": [["Mo", "2c", "1/3", "2/3", 0.25], ["Se", "4f", "1/3", "2/3", 0.6234]], "relaxed_in": "r²SCAN+rVV10", "starting_structure": "a calculated one from the Materials Project"}, "ground_state": {"method": "r²SCAN+rVV10", "program": "dft", "energy_above_hull_meV_per_atom": 0, "magnetic_order": "none"}, "notes_on_the_results": {"notes": ["No barrier is given, since in the learned potential PET-MAD the atoms round the vacancy rearrange too far for it to be followed from site to site. That rests on structures that the potential relaxed and DFT didn't.", "The remaining notes are on the crystal's structure and ground state.", "At its size, the gap in r²SCAN+rVV10 is typically 20 to 40% too narrow, by our tests, and can be under half the real one."]}, "run_times": {"this_property": ["The learned potential PET-MAD, relaxations and nudged elastic bands for a vacancy's hops, unfinished (53 atoms): 3.9 min on 16 vCPUs (AMD EPYC)."]}}